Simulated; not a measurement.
{"formula": "BaCuTeF", "space_group": "P4/nmm", "property": "an insulator's quasiparticle gap, as photoemission measures it", "method": {"name": "G₀W₀, starting from the crystal as relaxed in r²SCAN", "program": "dft", "settings": {"start": "r²SCAN"}, "as_run": ["G₀W₀ from r²SCAN, by the DFT code, on the structure that r²SCAN relaxed in the DFT code, with the screening's full dependence on frequency and without spin–orbit coupling or phonons."], "by_quantity": ["band gap, least direct gap: G₀W₀ from r²SCAN"], "in_general": "One step of many-body perturbation theory corrects a starting functional's band edges for screened exchange and correlation. Excitons, phonons and spin–orbit coupling, which usually lower absorption edges, are left out. Started from r²SCAN it averaged 0.1 eV above 24 simple solids' measured gaps, and started from HSE06 0.3, scattering by 0.2. Those tests extrapolated the basis, where this calculation takes the DFT code's correction for it, and their errors needn't hold where compact d or f levels form a band edge. The DFT code calculates the quasiparticle levels. Our own scripts extrapolate them in k-points, apply the DFT code's correction for the incomplete basis, interpolate the corrections onto the crystal's denser bands, and for heavy atoms may estimate spin–orbit coupling from its effect in r²SCAN."}, "notes": ["G₀W₀ from r²SCAN, by the DFT code, on the structure that r²SCAN relaxed in the DFT code, with the screening's full dependence on frequency and without spin–orbit coupling or phonons."], "caution": "Some of these results are doubtful; see the notes after them.", "structure": {"origin_choice": 2, "cell": {"a": 4.422, "c": 9.415}, "sites": [["Ba", "2c", 0.25, 0.25, 0.3433], ["Cu", "2a", 0.75, 0.25, 0], ["Te", "2c", 0.25, 0.25, 0.8401], ["F", "2b", 0.75, 0.25, 0.5]], "relaxed_in": "r²SCAN", "starting_structure": "a calculated one from the Materials Project"}, "values": {"band_gap_by_G₀W₀_from_r²SCAN_in_eV": 2.22, "least_direct_gap_by_G₀W₀_from_r²SCAN_in_eV": 2.22, "excess_of_the_least_direct_gap_over_the_band_gap_by_G₀W₀_from_r²SCAN_in_eV": 0}, "notes_on_the_results": {"notes": ["Band gap by G₀W₀: 2.22 eV, direct, at Γ. Other k-points, in another valley or along a flat band, lie so near an edge in energy that whether the gap is direct is too close to tell. Taken at face value, the valence band is 0.01 eV lower at Z than at Γ.", "In r²SCAN, G₀W₀'s two edge states lie 1.23 eV apart. With bare exact exchange in place of r²SCAN's exchange and correlation they would lie 8.5 eV apart, so screening takes back 6.3 eV. The quasiparticles' weights Z are 0.75 at the top and 0.79 at the bottom.", "Convergence: 64 k-points, with the screening and the empty bands cut off at 100 eV, give an unconverged 1.84 eV between the final edge states. Extrapolating the mesh, from 32 and 64 points, changes that by −0.02 eV. The DFT code's own correction for the incomplete basis, taken from two further runs on that finer mesh, one without it and one with it and with the program's own choice of bands and screening cutoff, changes those states' separation by +0.39 eV. The numerical error is about ±0.25 eV, mostly from the basis. That error's share from the basis isn't measured for this crystal, but is taken as 40% of the correction, and at least 0.25 eV.", "The compact d levels of Cu converge very slowly with the basis in GW, so where they form a band edge, the gap rests on the DFT code's correction for that basis, and may be off by a few tenths of an eV. Spin–orbit coupling narrows r²SCAN's gap by 0.16 eV, and with its effect on each edge G₀W₀ would give about 2.06 eV."], "on_the_method": {"caveats": ["The compact d levels of Cu converge very slowly with the basis in GW, so where they form a band edge, the gap rests on the DFT code's correction for that basis, and may be off by a few tenths of an eV.", "The numerical error is about ±0.25 eV, mostly from the basis. That error's share from the basis isn't measured for this crystal, but is taken as 40% of the correction, and at least 0.25 eV."], "uncertainty_of_the_calculation": {"band gap": "0.25 eV"}}}, "run_times": {"this_calculation": ["G₀W₀@r²SCAN quasiparticle energies with their ground state (8 atoms, 32 k-points, 470 bands, 100 eV screening cutoff): 30 s on 4 vCPUs (AMD EPYC).", "G₀W₀@r²SCAN quasiparticle energies with their ground state (8 atoms, 64 k-points, 470 bands, 100 eV screening cutoff): 20 s on 16 vCPUs (AMD EPYC).", "G₀W₀@r²SCAN quasiparticle energies without the basis correction, with their ground state (8 atoms, 64 k-points, 470 bands, 100 eV screening cutoff): 1.7 min on 4 vCPUs (Intel Xeon).", "G₀W₀@r²SCAN quasiparticle energies with the basis correction, with their ground state (8 atoms, 64 k-points, 299 bands, 100 eV screening cutoff): 97 s on 4 vCPUs (Intel Xeon).", "r²SCAN single point with band energies (8 atoms, 75 k-points, bands at 11 k-points): 5 s on 4 vCPUs (AMD EPYC).", "r²SCAN+SOC single point with band energies (8 atoms, 75 k-points, with a search for the band edges over many further k-points): 6 s on 16 vCPUs (AMD EPYC).", "Together these used 22 vCPU-minutes."]}}